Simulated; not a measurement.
{"material": "Ag(001) on Nb₂C(0001) (anti-CdI₂ structure)", "family": "metal films on conducting carbides and nitrides", "design": {"metal": "Ag(001)", "substrate": "Nb2C(0001)"}, "interface": "Ag(001) on Nb₂C(0001) (anti-CdI₂ structure)", "metal_structure": "fcc", "model": "A clean film on a clean face, at 0 K. It is strained to a common cell with at least six of its atoms to a layer, and never to a smaller one or a multiple of that, even where the two lattices match, so it usually meets the face at many different sites. The work of adhesion is the work to part them, or twice the metal's surface energy if that is less. The contact angle follows from it by the Young–Dupré equation.", "method": "r²SCAN+rVV10 with PAW at 450 eV, in the DFT code. The learned potential PET-MAD searched for the face's reconstruction and the film's placing, and DFT relaxed the lowest that it found, with the ceramic's lower half held and the film's outer layers rigid. There is no dipole correction. Each material's crystal and surface energy, and an insulator's band edges, were calculated once beforehand, and aren't among this design's timed runs.", "check_against_measurements": {"summary": "The work of adhesion was compared with published wetting, mostly read at second hand (Samsonov 1980, Xiao 1996, Nicholas 1998, Frage 2002, and others). Nearly all is of liquid drops, whose works were divided by 0.78, the median ratio of the liquids' measured tensions to the calculated surface energies. Only six pairs on these crystals were scored, too few for a verdict. Changes between Ag, Cu, Co and Ni on TiN were 0.89 J/m² off, against 1.68 for predicting none. The one change of substrate was 2.7 J/m² off, against a single doubtful angle for Co on ZrN, so the least change is supported only for a change of metal. On TiN and TiC, Ag, Cu, Co and Sn came out 0.5 to 1.2 J/m² too high. Pairs that reacted in the laboratory or were disputed were left out, though some are allowed here, such as Co on TiC. The angle was not scored, and the height is unchecked. Those six are all on the rock salt structure. Two that were found later, Cu on Mo₂C and Ag on Ti₂SnC, were missed by 0.1 and 0.2 J/m². The second was calculated to wet fully, so its value is just twice silver's surface energy. The other structures are unchecked, as are films of Sb, Bi and compounds.", "properties": {"work of adhesion": {"bar": "missed, with an error in a change of 1.30 J/m² where at most 0.45 was allowed, on 4 independent changes where 8 were needed", "least_change_taken_as_resolved": "1.5 J/m²"}}}, "work_of_adhesion_J_per_m2": 2.59, "work_to_part_J_per_m2": 3.1, "work_to_part_before_sides_relax_J_per_m2": 3.27, "work_to_part_by_PET_MAD_J_per_m2": 2.86, "given_back_as_sides_relax_J_per_m2": {"film": 0.14, "ceramic": 0.04}, "contact_angle_degrees": 0, "metal_surface_energy_J_per_m2": 1.29, "ceramic_surface_energy_mean_of_both_faces_J_per_m2": 2.88, "first_layer_above_highest_ceramic_atom_angstrom": 2.34, "first_layer_to_nearest_ceramic_atom": {"Ag–Nb": {"least_angstrom": 2.7, "mean_angstrom": 2.81, "film_atoms": 12, "film_atoms_near_the_least": 12, "near_means_within_angstrom": 0.35}, "Ag–C": {"least_angstrom": 3.59, "mean_angstrom": 3.76, "film_atoms": 12, "film_atoms_near_the_least": 12, "near_means_within_angstrom": 0.35}}, "in_the_top_angstrom_of_a_cell_of_the_bare_face": "1 Nb", "area_angstrom2": 101.6, "film_principal_strains": [0.0449, -0.0242], "angle_as_laid_between_film_shortest_in_plane_bond_and_face_shortest_repeat_degrees": 13.9, "k_mesh": [3, 3, 1], "crystals": ["Nb₂C is indexed in P-3m1, with a = 3.127 Å, c = 4.972 Å, as DFT relaxed it. It started from the Materials Project's entry mp-2318, which PET-MAD relaxed first."], "structure_relaxed_by_PET_MAD": {"cell_angstrom": [[-9.381, 0.0, 0.0], [3.127, -10.832, 0.0], [0.0, 0.0, 27.106]], "elements": ["Nb", "Nb", "Nb", "Nb", "Nb", "Nb", "Nb", "Nb", "Nb", "Nb", "Nb", "Nb", "C", "C", "C", "C", "C", "C", "C", "C", "C", "C", "C", "C", "Nb", "Nb", "Nb", "Nb", "Nb", "Nb", "Nb", "Nb", "Nb", "Nb", "Nb", "Nb", "Nb", "Nb", "Nb", "Nb", "Nb", "Nb", "Nb", "Nb", "Nb", "Nb", "Nb", "Nb", "C", "C", "C", "C", "C", "C", "C", "C", "C", "C", "C", "C", "Nb", "Nb", "Nb", "Nb", "Nb", "Nb", "Nb", "Nb", "Nb", "Nb", "Nb", "Nb", "Ag", "Ag", "Ag", "Ag", "Ag", "Ag", "Ag", "Ag", "Ag", "Ag", "Ag", "Ag", "Ag", "Ag", "Ag", "Ag", "Ag", "Ag", "Ag", "Ag", "Ag", "Ag", "Ag", "Ag", "Ag", "Ag", "Ag", "Ag", "Ag", "Ag", "Ag", "Ag", "Ag", "Ag", "Ag", "Ag", "Ag", "Ag", "Ag", "Ag", "Ag", "Ag", "Ag", "Ag", "Ag", "Ag", "Ag", "Ag"], "positions_angstrom": [[-3.127, -7.221, 5.5], [-4.69, -4.513, 5.5], [-6.254, -1.805, 5.5], [-0.0, -7.221, 5.5], [-1.564, -4.513, 5.5], [-3.127, -1.805, 5.5], [-1.564, -9.929, 5.5], [-6.254, -7.221, 5.5], [-7.817, -4.513, 5.5], [-0.0, -1.805, 5.5], [1.563, -9.929, 5.5], [-4.69, -9.929, 5.5], [-4.69, -8.124, 6.696], [-6.254, -5.416, 6.696], [-7.817, -2.708, 6.696], [-1.563, -8.124, 6.696], [-3.127, -5.416, 6.696], [-4.69, -2.708, 6.696], [-3.127, -10.832, 6.696], [1.564, -8.124, 6.696], [0.0, -5.416, 6.696], [-1.563, -2.708, 6.696], [0.0, -10.832, 6.696], [-6.254, -10.832, 6.696], [-4.69, -6.319, 7.938], [-6.254, -3.611, 7.938], [-7.817, -0.903, 7.938], [-1.564, -6.319, 7.938], [-3.127, -3.611, 7.938], [-4.69, -0.903, 7.938], [-3.127, -9.027, 7.938], [1.564, -6.319, 7.938], [0.0, -3.611, 7.938], [-1.564, -0.903, 7.938], [0.0, -9.027, 7.938], [-6.254, -9.027, 7.938], [-3.14, -7.21, 10.485], [-4.687, -4.519, 10.495], [-6.233, -1.813, 10.47], [-0.025, -7.192, 10.499], [-1.562, -4.504, 10.512], [-3.097, -1.807, 10.48], [-1.543, -9.92, 10.462], [-6.282, -7.2, 10.487], [-7.832, -4.505, 10.505], [0.015, -1.8, 10.487], [1.57, -9.906, 10.475], [-4.689, -9.915, 10.459], [-4.715, -8.128, 11.714], [-6.27, -5.405, 11.751], [-7.805, -2.688, 11.734], [-1.595, -8.115, 11.717], [-3.131, -5.415, 11.736], [-4.657, -2.718, 11.701], [-6.205, -0.016, 11.667], [1.512, -8.091, 11.729], [-0.031, -5.389, 11.77], [-1.548, -2.697, 11.737], [-3.095, 0.004, 11.698], [-9.359, 0.022, 11.705], [-4.71, -6.347, 12.944], [-6.236, -3.586, 12.939], [-7.764, -0.839, 12.914], [-1.604, -6.336, 13.01], [-3.103, -3.617, 12.992], [-4.616, -0.926, 12.928], [-3.156, -9.081, 12.907], [1.518, -6.283, 12.994], [0.014, -3.557, 13.011], [-1.511, -0.869, 12.947], [-0.049, -9.029, 12.943], [-6.317, -8.987, 12.931], [-4.775, -2.797, 15.337], [-1.88, -2.313, 15.386], [-8.406, -1.786, 15.396], [-3.672, -5.391, 15.385], [-0.839, -4.916, 15.435], [-7.388, -4.401, 15.379], [-2.697, -8.007, 15.389], [0.204, -7.527, 15.371], [-6.257, -7.022, 15.336], [-5.642, -0.04, 15.358], [0.81, -10.326, 15.377], [-5.249, -9.763, 15.344], [-6.419, -2.21, 17.474], [-3.554, -1.204, 17.426], [-0.561, -0.479, 17.435], [-5.526, -4.91, 17.474], [-2.715, -3.914, 17.551], [0.154, -3.23, 17.565], [-4.632, -7.613, 17.485], [-1.823, -6.589, 17.562], [1.047, -5.903, 17.539], [-3.932, -10.325, 17.648], [-1.059, -9.313, 17.41], [1.9, -8.593, 17.436], [-4.475, -3.103, 19.568], [-1.609, -2.201, 19.568], [-8.124, -1.298, 19.568], [-3.694, -5.811, 19.568], [-0.827, -4.909, 19.568], [-7.342, -4.006, 19.568], [-2.912, -8.519, 19.568], [-0.046, -7.617, 19.568], [-6.56, -6.714, 19.568], [-5.257, -0.395, 19.568], [0.736, -10.325, 19.568], [-5.778, -9.422, 19.568], [-6.3, -2.201, 21.606], [-3.433, -1.298, 21.606], [-0.567, -0.395, 21.606], [-5.518, -4.909, 21.606], [-2.651, -4.006, 21.606], [0.215, -3.103, 21.606], [-4.736, -7.617, 21.606], [-1.87, -6.714, 21.606], [0.997, -5.811, 21.606], [-3.954, -10.325, 21.606], [-1.088, -9.422, 21.606], [1.778, -8.519, 21.606]]}, "structure_relaxed_by_DFT": {"cell_angstrom": [[-9.381, 0.0, 0.0], [3.127, -10.832, 0.0], [0.0, 0.0, 27.106]], "elements": ["Nb", "Nb", "Nb", "Nb", "Nb", "Nb", "Nb", "Nb", "Nb", "Nb", "Nb", "Nb", "C", "C", "C", "C", "C", "C", "C", "C", "C", "C", "C", "C", "Nb", "Nb", "Nb", "Nb", "Nb", "Nb", "Nb", "Nb", "Nb", "Nb", "Nb", "Nb", "Nb", "Nb", "Nb", "Nb", "Nb", "Nb", "Nb", "Nb", "Nb", "Nb", "Nb", "Nb", "C", "C", "C", "C", "C", "C", "C", "C", "C", "C", "C", "C", "Nb", "Nb", "Nb", "Nb", "Nb", "Nb", "Nb", "Nb", "Nb", "Nb", "Nb", "Nb", "Ag", "Ag", "Ag", "Ag", "Ag", "Ag", "Ag", "Ag", "Ag", "Ag", "Ag", "Ag", "Ag", "Ag", "Ag", "Ag", "Ag", "Ag", "Ag", "Ag", "Ag", "Ag", "Ag", "Ag", "Ag", "Ag", "Ag", "Ag", "Ag", "Ag", "Ag", "Ag", "Ag", "Ag", "Ag", "Ag", "Ag", "Ag", "Ag", "Ag", "Ag", "Ag", "Ag", "Ag", "Ag", "Ag", "Ag", "Ag"], "positions_angstrom": [[-3.127, -7.221, 5.5], [-4.69, -4.513, 5.5], [-6.254, -1.805, 5.5], [-0.0, -7.221, 5.5], [-1.564, -4.513, 5.5], [-3.127, -1.805, 5.5], [-1.564, -9.929, 5.5], [-6.254, -7.221, 5.5], [-7.817, -4.513, 5.5], [-0.0, -1.805, 5.5], [1.563, -9.929, 5.5], [-4.69, -9.929, 5.5], [-4.69, -8.124, 6.696], [-6.254, -5.416, 6.696], [-7.817, -2.708, 6.696], [-1.563, -8.124, 6.696], [-3.127, -5.416, 6.696], [-4.69, -2.708, 6.696], [-3.127, -10.832, 6.696], [1.564, -8.124, 6.696], [0.0, -5.416, 6.696], [-1.563, -2.708, 6.696], [0.0, -10.832, 6.696], [-6.254, -10.832, 6.696], [-4.69, -6.319, 7.938], [-6.254, -3.611, 7.938], [-7.817, -0.903, 7.938], [-1.564, -6.319, 7.938], [-3.127, -3.611, 7.938], [-4.69, -0.903, 7.938], [-3.127, -9.027, 7.938], [1.564, -6.319, 7.938], [0.0, -3.611, 7.938], [-1.564, -0.903, 7.938], [0.0, -9.027, 7.938], [-6.254, -9.027, 7.938], [-3.148, -7.215, 10.449], [-4.692, -4.517, 10.457], [-6.235, -1.806, 10.429], [-0.027, -7.198, 10.464], [-1.563, -4.51, 10.472], [-3.098, -1.81, 10.438], [-1.556, -9.924, 10.425], [-6.288, -7.195, 10.456], [-7.828, -4.5, 10.47], [0.019, -1.797, 10.448], [1.561, -9.909, 10.438], [-4.705, -9.907, 10.422], [-4.72, -8.124, 11.681], [-6.268, -5.39, 11.718], [-7.798, -2.681, 11.692], [-1.598, -8.124, 11.676], [-3.141, -5.417, 11.693], [-4.661, -2.711, 11.658], [-6.214, -0.014, 11.623], [1.51, -8.097, 11.69], [-0.033, -5.389, 11.726], [-1.546, -2.696, 11.688], [-3.106, -0.001, 11.655], [-9.366, 0.02, 11.666], [-4.725, -6.342, 12.897], [-6.242, -3.569, 12.898], [-7.766, -0.834, 12.858], [-1.615, -6.334, 12.944], [-3.106, -3.614, 12.922], [-4.621, -0.923, 12.873], [-3.16, -9.08, 12.852], [1.51, -6.283, 12.935], [0.009, -3.557, 12.946], [-1.52, -0.871, 12.886], [-0.048, -9.024, 12.886], [-6.32, -8.988, 12.883], [-4.714, -2.81, 15.244], [-1.831, -2.321, 15.299], [-8.386, -1.788, 15.311], [-3.641, -5.417, 15.295], [-0.834, -4.921, 15.352], [-7.405, -4.402, 15.292], [-2.709, -8.036, 15.313], [0.156, -7.53, 15.294], [-6.3, -7.028, 15.25], [-5.702, -0.084, 15.268], [0.776, -10.337, 15.294], [-5.271, -9.752, 15.281], [-6.401, -2.214, 17.34], [-3.526, -1.229, 17.326], [-0.554, -0.461, 17.321], [-5.522, -4.915, 17.341], [-2.699, -3.936, 17.438], [0.156, -3.215, 17.453], [-4.648, -7.618, 17.371], [-1.816, -6.616, 17.45], [1.041, -5.893, 17.428], [-3.937, -10.33, 17.549], [-1.082, -9.357, 17.303], [1.87, -8.589, 17.329], [-4.472, -3.104, 19.418], [-1.606, -2.201, 19.418], [-8.12, -1.299, 19.418], [-3.69, -5.812, 19.418], [-0.824, -4.909, 19.418], [-7.338, -4.007, 19.418], [-2.909, -8.52, 19.418], [-0.042, -7.617, 19.418], [-6.557, -6.715, 19.418], [-5.254, -0.396, 19.418], [0.74, -10.325, 19.418], [-5.775, -9.423, 19.418], [-6.296, -2.201, 21.456], [-3.43, -1.299, 21.456], [-0.563, -0.396, 21.456], [-5.514, -4.909, 21.456], [-2.648, -4.007, 21.456], [0.218, -3.104, 21.456], [-4.733, -7.617, 21.456], [-1.866, -6.715, 21.456], [1.0, -5.812, 21.456], [-3.951, -10.325, 21.456], [-1.084, -9.423, 21.456], [1.782, -8.52, 21.456]]}, "work_of_adhesion_is_capped": "The calculated work to part is larger than the metal's own work of cohesion, so the work of adhesion is the latter. The work to part is the interface's, and a margin of under about 0.1 J/m² doesn't settle which would break first.", "run_times": ["search of a film's placings with PET-MAD (120 atoms): 54 s on 16 vCPUs (Intel Xeon).", "r²SCAN+rVV10 relaxation of a slab, 5 runs (48 to 120 atoms): 110 to 1,325 s each on 16 vCPUs (AMD EPYC, Intel Xeon)."]}